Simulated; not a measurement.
{"formula": "ZrCo2Sn2", "space_group": "Pmmn", "property": "plasma frequency and Fermi velocity", "method": {"name": "r²SCAN", "program": "The DFT code and BoltzTraP2 26.3.1", "known_error": "In our tests on 28 metals, its plasma frequencies missed the measured ones by 13% in the median and were mostly too high, most of all in the magnets Fe and FeSn, at 1.7 and 2.6 times the measured."}, "notes": ["BoltzTraP2 interpolated the bands from 1860 irreducible k-points. The sums over the Fermi surface are at 300 K, without spin–orbit coupling. The plasma frequency is Drude's, unscreened. All electrons are taken to have one mean free path λ, which isn't calculated. Correlations that make electrons heavier are left out.", "These are the figures of the magnetic order that is given, and can change much with that order.", "The remaining notes are on the crystal's structure and ground state.", "r²SCAN puts the magnetic metals Cr, Fe and Co too low in energy beside many of their compounds, so one that has been made can seem unstable, most of all where that element is among its competing phases. r²SCAN puts grey tin, the reference for Sn, about 0.1 eV per atom too far below white tin, the metal (against the real difference in Mehl et al., arXiv:2010.07168). So a metal's formation energy can be about 0.1 eV too high for each Sn atom, as our fit to measured intermetallics also finds, with a wide scatter. That changes its energy above the hull only where elemental Sn is a competing phase.", "r²SCAN can give a metal moments that are too large, or that the real one lacks, and can choose the wrong order."], "caution": "The crystal's structure or ground state is in some doubt; see the notes after the results.", "structure": {"origin_choice": 2, "cell": {"a": 4.312, "b": 4.394, "c": 9.338}, "sites": [["Zr", "2a", 0.25, 0.25, 0.172], ["Co", "2b", 0.25, 0.75, 0.3292], ["Co", "2b", 0.25, 0.75, 0.9988], ["Sn", "2a", 0.25, 0.25, 0.4963], ["Sn", "2a", 0.25, 0.25, 0.8313]], "relaxed_in": "r²SCAN", "starting_structure": "a calculated one from the Alexandria database"}, "values": {"plasma_frequency_eV": 2.89, "rms_fermi_velocity_1e5_m_per_s": 4.22, "resistivity_times_mean_free_path_1e-16_ohm_m2": 27.2, "lowest_plasma_frequency_eV": 0.72, "highest_plasma_frequency_eV": 3.73, "resistivity_times_mean_free_path_along_best_axis_1e-16_ohm_m2": 16.0, "resistivity_times_mean_free_path_along_worst_axis_1e-16_ohm_m2": 299}, "ground_state": {"method": "r²SCAN", "program": "dft", "energy_above_hull_meV_per_atom": 84, "magnetic_order": "antiferromagnetic", "kind_of_order_is_decided_in_this_method": false}, "notes_on_the_results": {"notes": ["The plasma frequency is 3.73 eV along a, 3.26 along b and 0.72 along c, with a root mean square of 2.89. On their own k-mesh, these sums have 0.32 states per eV and atom at the Fermi level.", "The resistivity times λ is 16.0 × 10⁻¹⁶ Ω m² along a, 22.5 along b and 299 along c, with a harmonic mean of 27.2.", "The remaining notes are on the crystal's structure and ground state.", "The magnetic order is undecided, since the lowest states are too close to rank with confidence."]}, "run_times": {"this_property": ["r²SCAN single point with band energies, 14 runs (20 atoms, 252 k-points, spin-polarised): from 50 s (bands at 55 k-points) to 3.2 min (bands at 320 k-points) on 16 vCPUs (AMD EPYC), summing to 26 min.", "BoltzTraP2, band interpolation and Boltzmann transport, 5 runs (20 atoms): from 4 s (20 bands, 55 irreducible k-points) to 20 s (20 bands, 1,860 irreducible k-points) on 4 vCPUs (Intel Xeon), summing to 40 s.", "Together these used 7.0 vCPU-hours."]}}